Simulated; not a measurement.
{"formula": "HfZrCo2", "space_group": "P4/mmm", "property": "orbital make-up of the electronic states", "method": {"name": "r²SCAN, with Löwdin's projections of the states", "program": "our DFT code", "known_error": "In our tests on 61 crystals, our DFT code and VASP agreed within 0.05 eV on a centre and 1 point on a share nine times in ten, but another choice of orbitals often changes a share by 10 to 60% of itself, and typically moves a centre by 0.1 eV, or by 0.3 for an early metal's d and 0.7 for a metal's p."}, "notes": ["Our DFT code projects the states on free atoms' orbitals, made orthogonal by Löwdin's method, and our own script averages over energy, so counts and shares are approximate.", "A shell's centre is the mean energy of the middle 80% of its filled states, over all its element's atoms, and its marks are the means around their 10% and 90% points. Its count includes its share of the bonds, so a formally empty shell has one too.", "Energies are from the Fermi level, and states are counted down to −12 eV, or −17 for Hf 5d and Zr 4d. A shell may have gaps between its marks, so its centre is a mean and needn't be a level. Weight in a distant band can pull a mark far out, and the centre too.", "Densities of states are of both spins, and are converged to about 5%, except beside narrow peaks and in dips. Those at the Fermi level are averaged over about 0.1 eV, so beside a steep edge they take in its tail.", "The rest of the states lies in shells that aren't named, such as most elements' outer s, or in no orbital, as between the atoms. Most metals' empty p shells aren't projected on, so their neighbours' counts and shares take in part of that weight.", "These states are calculated without spin–orbit coupling, which would split Hf 5d.", "The remaining notes are on the crystal's structure and ground state.", "r²SCAN puts the magnetic metals Cr, Fe and Co too low in energy beside many of their compounds, so one that has been made can seem unstable, most of all where that element is among its competing phases.", "r²SCAN can give a metal moments that are too large, or that the real one lacks, and can choose the wrong order."], "structure": {"cell": {"a": 4.511, "c": 3.188}, "sites": [["Hf", "1a", 0, 0, 0], ["Zr", "1c", 0.5, 0.5, 0], ["Co", "2e", 0, 0.5, 0.5]], "relaxed_in": "r²SCAN", "starting_structure": "a calculated one from the Alexandria database"}, "values": {"filled_shells": {"Hf 5d": {"electrons_per_atom": 3.2, "centre_eV": -2.52, "lower_mark_eV": -4.4, "upper_mark_eV": -0.7}, "Zr 4d": {"electrons_per_atom": 3.2, "centre_eV": -2.52, "lower_mark_eV": -4.4, "upper_mark_eV": -0.7}, "Co 3d": {"electrons_per_atom": 7.7, "centre_eV": -2.49, "lower_mark_eV": -3.8, "upper_mark_eV": -1.4}}, "states_at_the_fermi_level_per_eV_per_atom": 0.45, "mean_states_per_eV_per_atom_in_ranges_from_the_fermi_level": {"−1.5 to 0 eV": 0.76, "−0.3 to 0 eV": 0.44, "0 to 0.3 eV": 0.49, "0 to 1.5 eV": 0.91}, "shares_at_the_fermi_level_percent": {"Zr 4d": 34, "Hf 5d": 29, "Co 3d": 18, "the rest": 20}, "states_at_the_fermi_level_per_eV_per_atom_of_its_element": {"Hf 5d": 0.51, "Zr 4d": 0.6, "Co 3d": 0.16}}, "ground_state": {"method": "r²SCAN", "program": "our DFT code", "energy_above_hull_meV_per_atom": 3, "magnetic_order": "ferromagnetic"}, "notes_on_the_results": {"notes": ["Within 1.5 eV of the Fermi level the density of states, per eV and atom and averaged over about 0.1 eV, is highest (2.10) at the lower end of that range. Within 1.5 eV of the Fermi level it is lowest (0.43) at −0.10 eV."]}, "run_times": {"this_property": ["Our DFT code, r²SCAN single point with density of states (4 atoms, 704 k-points, 4,725-point k-mesh for the density of states, spin-polarised): 89 s on 4 vCPUs (Intel Xeon)."]}}